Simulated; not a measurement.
{"title": "Selective deposition: binding and first reactions of MeSO₃H [methanesulfonic acid] on bare Ru(0001)", "notation": "A star marks what is bound to the surface.", "series": [{"series": "Selective deposition: MeSO₃H [methanesulfonic acid] on each surface", "what_changes": "the surface"}, {"series": "Selective deposition: each inhibitor on bare Ru(0001)", "what_changes": "the inhibitor"}], "method": {"slab": "The slab was cut from the bulk crystal, with 4 atomic layers. The lowest 2 are held at the bulk's places. For this record DFT relaxed all but the 32 held atoms of the slab's 64 (Ru₆₄), in a periodic cell of 10.79 by 10.79 Å at 120° (1.01 nm²) that is 25 Å high.", "dft": "Plane-wave PAW DFT, with a cutoff of 540 eV (around which the plane waves fade out), a 3×3 mesh of k-points shifted from Γ by 0.5 and 0.5 of a step, Gaussian smearing of 0.2 eV and a dipole correction. Each gas is one molecule in a box, at the same cutoff. Structures were converged on r²SCAN+rVV10's own forces, to 0.03 eV/Å unless a doubt says otherwise, by our optimiser, in which a learned potential only chooses the next point. Each energy is then a single point with a search for lower electronic states, magnetic ones included. The values in optB88-vdW, rev-vdW-DF2 and RPBE are such single points on r²SCAN+rVV10's structures, and not those methods' own minima or saddles. RPBE has no dispersion term, so can put a state that dispersion binds, as it does a large adsorbed molecule, far too high.", "search_for_poses": "Poses of the whole molecule were proposed by the learned potential PET-MAD-S 1.6.0 and another learned potential, from 240 starts and by brief heating. DFT relaxed 7 of the lowest. The bound state is the lowest that stayed whole, of those and of the reactions' own starts, and a lower one may exist.", "search_for_reactions": "The sorts of reaction were chosen by rule, from the molecule's groups and the face's sites. Each was searched with the potential PET-MAD (PET-MAD-S 1.6, learned from r²SCAN without spin), with D3(BJ) added, from many docked starts at a few sites of each kind and from the lowest poses, by climbing from half-made bonds and by driving them. DFT followed the likeliest paths of the likeliest sorts, going by their tops and by how firmly their products are held. A product is its own path's, and a lower one may lie at another site. A saddle has a negative curvature in DFT, and was followed down on both sides. No barrier was searched for between the gas, the bound state and a path's own start. A lower path, or another reaction altogether, may exist.", "warnings": "The optimiser's points go through the program's interface for dynamics, which can warn of a trajectory's energy whenever the search jumps to an unrelated structure. A real change of electronic state at a given structure shows against its single point, and is then listed as a doubt.", "states": "All of these are r²SCAN+rVV10's, unless a key names another method. An atom's number is its place in the cell, and a bonded neighbour is any atom within about 1.3 times the sum of the covalent radii, which at a saddle can be a mere contact. Energies count from the surface before the step, with any arriving gas far away. An imaginary wavenumber is from DFT's curvature along a direction that the optimiser's model gave, so its size is a lower limit. Where a molecule has no bound empty level, its LUMO is a state of its box. A d band's centre is taken from 10 eV below the Fermi level to 5 eV above. The dipole is the whole cell's, and is positive where its positive end is on top. Lists of vibrations hold the other atoms still, and so can give a smaller imaginary one. Positions are those of the molecule and the atoms that hold it, with the vacuum along +z."}, "known_errors": ["This method's transition states missed our check against measurements: r²SCAN+rVV10 put 18 of 19, mostly of small molecules on silicon and metals, lower against the gas than experiments do, and was off by 0.38 eV on average (76% of their mean size, or 3.7 decades in a rate at 250 °C), and rev-vdW-DF2 by 0.30 eV (59%). A second check judged r²SCAN+rVV10's mean errors by pass marks that we fixed beforehand. Its measurements are mostly of small molecules, and its desorptions mostly of weakly bound ones, near 200 K. The 55 free-energy barriers to desorption from metals were 22% off, mostly too high, which passes, but is no better than guessing one value for all (rev-vdW-DF2 was 30% off, mostly too low, and misses). Without Au and Ag r²SCAN+rVV10's error is 32%, which would miss. The 31 on bare oxides and graphite were 18% off, which passes (rev-vdW-DF2 was 29% off, and misses). The 20 prefactors of desorption were 1.5 decades off, mostly too high, which only just passes, but is no better than guessing one value for all. The 16 free-energy barriers to a first reaction on metals were 26% off, mostly too low, which misses (rev-vdW-DF2 was 26% off, mostly too low, and misses). The 14 free-energy barriers to a layer's decomposition on metals were 51% off, mostly too high, which misses, and is no better than guessing one value for all (rev-vdW-DF2 was 50% off, and misses). The worst was four times too high, in a perfect layer that left its fragments no free site, and 3 more layers gave no value. The 10 chances that a precursor reacts at a collision were 4.2 decades off, too high in 8, which misses, and is no better than guessing one value for all (rev-vdW-DF2 was 4.0 decades off, too high in 8, and misses). About half of those references are our estimates from the dose that saturates a face, whereas the calculation is for its best site. The 12 chances that H₂ or CH₄ reacts at a collision with a metal were 1.6 decades off, too high in 12, which passes (rev-vdW-DF2 was 1.0 decades off, too high in 10, and passes). The 43 full layers' densities were 27% off, which misses. On metals the outcome was right for 42 of 43 molecules that react on heating, and 18 of 27 that leave whole, which misses. Another 5 of its slowest cases hadn't ended. No rate was checked for a precursor of Mo, Ru or Hf, on a native oxide, or for any precursor on a layer.", "In r²SCAN+rVV10, 39 bound states moved by 0.02 eV on average (1% of the binding), and by 0.2 eV at most. The tops of 34 fastest reactions moved by 0.11 eV (11% of the barrier): four were lower by 0.1 to 0.5 eV, and three were higher, the worst by 0.8 and 1.2 eV. Once a slower reaction's top fell by 0.5 eV, which made it the fastest. Both searches share their potentials and their rules for sites, so they can miss the same path.", "Outside the rates, energies are electronic ones, extrapolated to no smearing, with no zero-point, thermal or entropy terms and no spin–orbit coupling. They hold for this slab and coverage, and the slab's size wasn't varied for this case.", "The face is one ideal slab, without steps, defects or impurities other than any that its description names, and it carries one such molecule in each cell.", "These are calculated steps on ideal slabs, and no forecast of whether or where a film grows, even where the methods agree. A rule that we built on such steps called 22 of 50 published cases of selective deposition rightly (44%), where always saying “no selectivity” gets 25."], "doubts": ["Some of these results are doubtful; see the notes after them."], "binding": {"value": {"quantity": "adsorption energy, which is negative where it binds. With its sign turned it's the barrier to desorption, if none lies in the way of adsorption", "eV": {"r²SCAN+rVV10": -1.14, "optB88-vdW": -0.89, "rev-vdW-DF2": -0.86, "RPBE": 0.19}, "agreement": "The slab's 3 methods with dispersion agree on the sign, and span 0.28 eV, or 25% of r²SCAN+rVV10's value. RPBE, without dispersion, has the opposite sign to r²SCAN+rVV10."}, "relaxed_poses_above_the_lowest_in_r²SCAN+rVV10_eV": "0.00 (it reacted), 0.07 (it reacted), 2.12, 2.12, 2.13, 2.21, 2.31. These are the relaxations' own energies, before any search for a lower magnetic state.", "held_by": "2 bonds between its O and the face's Ru", "shortest_distances_Å": {"its O to the face's Ru": 2.29}, "its_most_stretched_bond": "O–H, by 6%", "states": {"the surface alone": {"bonded_neighbours_Å": {"Ru52": "9 Ru at 2.57 to 2.70", "Ru53": "9 Ru at 2.57 to 2.70"}, "bader_charges_e": {"Ru52": -0.06, "Ru53": -0.06}, "work_function_eV": 5.15, "d_band_centres_from_the_fermi_level_eV": {"Ru52": -1.65, "Ru53": -1.65}, "dipole_e_Å": 0.02}, "the free molecule": {"bonded_neighbours_Å": {"S66": "O67 1.42, O68 1.43, O69 1.61, C65 1.77", "O67": "S66 1.42", "O68": "S66 1.43"}, "bader_charges_e": {"S66": 3.29, "O67": -1.37, "O68": -1.38}, "homo_lumo_gap_eV": {"r²SCAN+rVV10": 7.47}}, "the bound molecule": {"bonded_neighbours_Å": {"Ru52": "O67 2.29, 9 Ru at 2.58 to 2.75", "Ru53": "O68 2.30, 9 Ru at 2.59 to 2.75", "S66": "O68 1.45, O67 1.45, O69 1.56, C65 1.75", "O67": "S66 1.45, Ru52 2.29", "O68": "S66 1.45, Ru53 2.30"}, "bader_charges_e": {"Ru52": 0.1, "Ru53": 0.1, "S66": 3.26, "O67": -1.37, "O68": -1.37, "sum over the atoms from the gas": -0.06}, "work_function_eV": 3.54, "dipole_e_Å": 0.91}}, "vibrations": {"method": "r²SCAN+rVV10, harmonic, with imaginary wavenumbers written as negative", "moving_atoms": "CH4O3S", "zero_point_energy_less_the_reactants_eV": -0.04, "wavenumbers_per_cm": [3174, 3164, 3056, 2611, 1445, 1442, 1344, 1223, 1148, 1061, 982, 978, 877, 746, 511, 482, 466, 387, 347, 309, 201, 144, 140, 113, 68, 51, 35]}, "positions_Å": "Ru52 -2.71 7.77 12.33; Ru53 -1.34 10.13 12.34; C65 -2.19 9.01 16.91; S66 -1.73 8.71 15.24; O67 -2.80 7.95 14.61; O68 -1.39 9.98 14.64; O69 -0.48 7.82 15.47; H70 -2.41 8.05 17.38; H71 -3.06 9.65 16.87; H72 -1.36 9.51 17.40; H73 -0.15 7.43 14.58"}, "reactions": [{"sort": "scission of its O–H bond", "equation": "MeSO₃H → O₃SMe* + H*, by O–H scission", "reacting_bonds": {"where_the_path's_search_began": "with the molecule's H brought to a Ru atom bonded to nine Ru, and its O to a Ru atom bonded to nine Ru", "bonds_to_break": ["O69–H73"], "pairs_that_the_search_drew_together": ["H73–Ru56", "O69–Ru51"]}, "outcome": "One saddle was found on the path.", "values": [{"quantity": "barrier, from the bound molecule to the highest saddle", "eV": {"r²SCAN+rVV10": 0.07, "optB88-vdW": 0.1, "rev-vdW-DF2": 0.08, "RPBE": 0.16}, "agreement": "The slab's 3 methods with dispersion span 0.03 eV, about a value near zero."}, {"quantity": "energy of the highest saddle, from the reactants apart", "eV": {"r²SCAN+rVV10": -1.07, "optB88-vdW": -0.79, "rev-vdW-DF2": -0.78, "RPBE": 0.36}, "agreement": "The slab's 3 methods with dispersion agree on the sign, and span 0.29 eV, or 27% of r²SCAN+rVV10's value. RPBE, without dispersion, has the opposite sign to r²SCAN+rVV10."}, {"quantity": "reaction energy with all the products on the surface, from the reactants apart", "eV": {"r²SCAN+rVV10": -2.86, "optB88-vdW": -2.39, "rev-vdW-DF2": -2.37, "RPBE": -1.1}, "agreement": "The slab's 3 methods with dispersion agree on the sign, and span 0.49 eV, or 17% of r²SCAN+rVV10's value. RPBE, without dispersion, has the same sign as r²SCAN+rVV10."}], "states": [{"state": "the path's start", "is": "a minimum", "energy_eV": -1.14, "lengths_Å": {"O69–H73": 1.02, "H73–Ru56": 3.17, "O69–Ru51": 3.22}, "bonded_neighbours_Å": {"Ru51": "9 Ru at 2.52 to 2.76", "Ru56": "9 Ru at 2.56 to 2.72", "O69": "H73 1.02, S66 1.55", "H73": "O69 1.02"}, "bader_charges_e": {"Ru51": -0.17, "Ru56": -0.07, "O69": -1.29, "H73": 0.56, "sum over the atoms from the gas": -0.06}, "work_function_eV": 3.54, "dipole_e_Å": 0.91, "other_bonds_since_the_reactants": "Ru50–O68 and Ru55–O67 formed"}, {"state": "the saddle", "is": "a saddle", "energy_eV": -1.08, "lengths_Å": {"O69–H73": 1.18, "H73–Ru56": 2.39, "O69–Ru51": 2.86}, "imaginary_wavenumber_per_cm": 876, "bonded_neighbours_Å": {"Ru51": "9 Ru at 2.53 to 2.80", "Ru56": "9 Ru at 2.57 to 2.73", "O69": "H73 1.18, S66 1.52", "H73": "O69 1.18"}, "bader_charges_e": {"Ru51": -0.08, "Ru56": -0.08, "O69": -1.29, "H73": 0.35, "sum over the atoms from the gas": -0.26}, "work_function_eV": 3.71, "dipole_e_Å": 0.81, "other_bonds_since_the_reactants": "Ru50–O68 and Ru55–O67 formed"}, {"state": "the path's end", "is": "a minimum", "energy_eV": -2.86, "lengths_Å": {"O69–H73": 3.41, "H73–Ru56": 1.89, "O69–Ru51": 2.2}, "bonded_neighbours_Å": {"Ru51": "O69 2.20, 9 Ru at 2.57 to 2.75", "Ru56": "H73 1.89, 9 Ru at 2.58 to 2.73", "O69": "S66 1.48, Ru51 2.20", "H73": "Ru53 1.89, Ru56 1.89, Ru52 1.91"}, "bader_charges_e": {"Ru51": 0.15, "Ru56": 0.04, "O69": -1.36, "H73": -0.28, "sum over the atoms from the gas": -0.93}, "work_function_eV": 3.95, "dipole_e_Å": 0.67, "other_bonds_since_the_reactants": "Ru50–O68, Ru52–H73, Ru53–H73 and Ru55–O67 formed"}], "vibrations_at_its_top": {"method": "r²SCAN+rVV10, harmonic, with imaginary wavenumbers written as negative", "moving_atoms": "CH4O3S", "zero_point_energy_less_the_reactants_eV": -0.17, "wavenumbers_per_cm": [3172, 3163, 3054, 1445, 1443, 1340, 1183, 1159, 1006, 977, 945, 937, 774, 732, 538, 483, 471, 370, 333, 204, 182, 148, 113, 92, 67, 53, -879]}, "positions_Å": {"the saddle": "Ru50 -0.01 3.11 12.34; Ru51 -1.41 5.48 12.29; Ru55 1.39 5.46 12.32; Ru56 -0.03 7.80 12.32; C65 0.60 4.52 16.85; S66 0.33 4.72 15.13; O67 1.55 5.27 14.55; O68 -0.07 3.41 14.61; O69 -0.80 5.75 15.07; H70 0.88 5.49 17.26; H71 1.40 3.80 16.96; H72 -0.32 4.16 17.30; H73 -0.80 6.33 14.04", "the path's end": "Ru50 0.00 3.08 12.32; Ru51 -1.38 5.46 12.32; Ru52 -2.72 7.80 12.32; Ru53 -1.35 10.14 12.33; Ru55 1.37 5.47 12.32; Ru56 0.01 7.81 12.31; C65 0.00 4.67 16.68; S66 0.00 4.67 14.92; O67 1.22 5.39 14.51; O68 0.01 3.25 14.51; O69 -1.24 5.36 14.51; H70 -0.02 5.70 17.01; H71 0.91 4.17 17.01; H72 -0.89 4.14 17.01; H73 -1.35 8.58 13.39"}}, {"sort": "scission of one of its C–H bonds", "equation": "MeSO₃H → CH₃O₃S* + H*, by C–H scission", "reacting_bonds": {"where_the_path's_search_began": "at a C bonded to three H and one S, over one Ru atom", "bonds_to_break": ["C65–H71"], "pairs_that_the_search_drew_together": ["H71–Ru55", "C65–Ru55"]}, "outcome": "One saddle was found on the path. The product has a lower form, which a learned potential found and DFT relaxed, and the way to it wasn't calculated. The reaction energy is that form's.", "values": [{"quantity": "barrier, from the bound molecule to the highest saddle", "eV": {"r²SCAN+rVV10": 0.58, "optB88-vdW": 0.72, "rev-vdW-DF2": 0.63, "RPBE": 0.87}, "agreement": "The slab's 3 methods with dispersion span 0.14 eV, or 24% of r²SCAN+rVV10's value."}, {"quantity": "energy of the highest saddle, from the reactants apart", "eV": {"r²SCAN+rVV10": -0.56, "optB88-vdW": -0.17, "rev-vdW-DF2": -0.23, "RPBE": 1.07}, "agreement": "The slab's 3 methods with dispersion agree on the sign, and span 0.39 eV, or 70% of r²SCAN+rVV10's value. RPBE, without dispersion, has the opposite sign to r²SCAN+rVV10."}, {"quantity": "reaction energy with all the products on the surface, from the reactants apart", "eV": {"r²SCAN+rVV10": -1.9, "optB88-vdW": -1.44, "rev-vdW-DF2": -1.49, "RPBE": -0.13}, "agreement": "The slab's 3 methods with dispersion agree on the sign, and span 0.46 eV, or 24% of r²SCAN+rVV10's value. RPBE, without dispersion, has the same sign as r²SCAN+rVV10."}], "states": [{"state": "the saddle", "is": "a saddle", "energy_eV": -0.56, "lengths_Å": {"C65–H71": 1.31, "H71–Ru55": 1.73, "C65–Ru55": 2.39}, "imaginary_wavenumber_per_cm": 570, "bonded_neighbours_Å": {"Ru55": "H71 1.73, C65 2.39, 9 Ru at 2.62 to 2.76", "C65": "H72 1.09, H70 1.10, H71 1.31, S66 1.74, Ru55 2.39", "H71": "C65 1.31, Ru55 1.73"}, "bader_charges_e": {"Ru55": -0.02, "C65": -0.28, "H71": 0.06, "sum over the atoms from the gas": -0.21}, "work_function_eV": 3.75, "dipole_e_Å": 0.79, "other_bonds_since_the_reactants": "Ru59–O67 and Ru60–O68 formed"}, {"state": "the settled product", "bonded_neighbours_Å": {"Ru55": "C65 2.18, 9 Ru at 2.60 to 2.75", "C65": "H72 1.09, H70 1.09, S66 1.70, Ru55 2.18", "H71": "Ru50 1.89, Ru61 1.90, Ru62 1.91"}, "bader_charges_e": {"Ru55": 0.09, "C65": -0.31, "H71": -0.3}, "work_function_eV": 4.1, "dipole_e_Å": 0.59}]}], "other_sorts_that_were_searched": [{"sort": "a reaction in which its S–O bond parts", "equation": "MeSO₃H → CH₃SO₂* + HO*", "outcome": "DFT followed it, but its top, its product or its rate was unsound, so its values are left out. As calculated it wasn't clearly faster than those that are given, though it might be."}, {"sort": "scission of its C–S bond", "equation": "MeSO₃H → HO₃S* + CH₃*", "outcome": "The potential ranked it behind those above, so DFT didn't follow it."}], "rates": {"about": "Rates are by transition-state theory, from each named method's energies on r²SCAN+rVV10's structures, with a value for each temperature. The spread is the range of the methods' logarithms. rev-vdW-DF2 and optB88-vdW are close kin, so their agreement shows little. Gases are ideal, with their translation, rigid rotation, symmetry number and spin. Calculated vibrations are r²SCAN+rVV10's harmonic ones, of the whole molecule and of the surface's light atoms that it engages. A small imaginary one counts as real, and any under 50 cm⁻¹ is raised to that. Estimated vibrations come from a rule of ours, which turns a gas's rigid motions into soft vibrations and is fitted to calculated ones, so their prefactors are only typical ones. On 919 calculated states, most of them outside that fit, it misses the free energy's thermal part by 12% on average (about 13-fold in a rate at 280 °C), and by far more with bulky ligands, so it's shifted to match a like calculated state where there is one. Every site is taken to cover 0.2 nm², to match the calculated one, to ignore its neighbours and to trap each molecule that strikes it while it's empty. Desorption follows from that by detailed balance. “At once” marks a constant over kT/h, about 10¹³ s⁻¹, where this theory fails and no spread is given. A reaction's rate is how fast an unreacted site is converted for good, if that were its only reaction. A product can fall back until its by-product leaves, or until a further step uses it up, which is assumed to take a second. Only the time that a site spends unreacted is counted, so a rate can exceed that step's. An H atom that splits off an arriving molecule on a metal is assumed not to return. The rate includes the wait for a molecule, so it can't exceed the collisions, and methods that all reach that limit may still differ on the barrier. Tunnelling, other conformers and a weakly bound molecule's free gliding are left out, so the spread isn't the whole error. These are single steps on an ideal face, and not rates of growth.", "celsius": [150, 250, 350, 450], "gas_pressure_Pa": 10, "log10_collisions_with_a_site_per_second": [4.4, 4.4, 4.3, 4.3], "the_whole_molecule": {"vibrations": "calculated", "entropy_of_adsorption_J_per_mol_K_at_250_C_and_1_bar": -173, "desorption": {"log10_prefactor_per_second_at_250_C": 17.2, "arrhenius_activation_energy_eV_at_250_C": {"r²SCAN+rVV10": 1.11, "rev-vdW-DF2": 0.82, "optB88-vdW": 0.86}, "log10_rate_constant_per_second": {"r²SCAN+rVV10": [4.0, 6.5, 8.2, 9.4], "rev-vdW-DF2": [7.4, 9.3, 10.5, 11.4], "optB88-vdW": [6.9, 8.9, 10.2, 11.1], "spread": [3.4, 2.8, 2.3, 2.0]}}, "log10_share_of_sites_taken_if_it_did_not_react": {"r²SCAN+rVV10": [-0.1, -2.2, -3.9, -5.1], "rev-vdW-DF2": [-2.9, -4.9, -6.2, -7.1], "optB88-vdW": [-2.5, -4.5, -5.9, -6.8], "spread": [2.8, 2.7, 2.3, 2.0]}}, "reactions": [{"equation": "MeSO₃H → O₃SMe* + H*, by O–H scission", "vibrations": "calculated", "over_its_transition_state_from_the_bound_molecule": {"log10_rate_constant_per_second": {"r²SCAN+rVV10": ["at once", "at once", 13.1, 13.1], "rev-vdW-DF2": ["at once", 13.0, 13.0, 13.0], "optB88-vdW": [12.8, 12.8, 12.8, 12.8], "spread": [null, null, 0.3, 0.3]}}, "log10_reverse_rate_constant_per_second": {"r²SCAN+rVV10": [-6.9, -2.9, -0.1, 1.8], "rev-vdW-DF2": [-4.6, -1.1, 1.4, 3.1], "optB88-vdW": [-4.6, -1.1, 1.4, 3.2], "spread": [2.3, 1.8, 1.5, 1.4]}, "log10_chance_that_a_colliding_molecule_reacts_before_it_leaves": {"r²SCAN+rVV10": [0.0, 0.0, 0.0, 0.0], "rev-vdW-DF2": [0.0, 0.0, 0.0, 0.0], "optB88-vdW": [0.0, 0.0, 0.0, 0.0], "spread": [0.0, 0.0, 0.0, 0.0]}, "log10_rate_per_site_per_second_if_it_were_the_only_reaction": {"r²SCAN+rVV10": [4.4, 4.4, 4.3, 4.3], "rev-vdW-DF2": [4.4, 4.4, 4.3, 4.3], "optB88-vdW": [4.4, 4.4, 4.3, 4.3], "spread": [0.0, 0.0, 0.0, 0.0]}}, {"equation": "MeSO₃H → CH₃O₃S* + H*, by C–H scission", "note": "By r²SCAN+rVV10 at 350 °C its H could return within a second, so its rate holds only if that H is carried off.", "vibrations": "calculated and estimated", "over_its_transition_state_from_the_bound_molecule": {"log10_prefactor_per_second_at_250_C": 12.8, "log10_rate_constant_per_second": {"r²SCAN+rVV10": [7.1, 8.2, 8.9, 9.4], "rev-vdW-DF2": [6.5, 7.7, 8.5, 9.1], "optB88-vdW": [5.5, 6.8, 7.8, 8.5], "spread": [1.6, 1.4, 1.1, 0.9]}}, "log10_rate_per_site_per_second_if_it_were_the_only_reaction": {"r²SCAN+rVV10": [4.4, 4.4, 4.3, 4.0], "rev-vdW-DF2": [3.5, 2.8, 2.3, 2.0], "optB88-vdW": [2.9, 2.3, 1.9, 1.7], "spread": [1.5, 2.1, 2.4, 2.3]}}]}, "notes_on_the_results": {"doubts": ["The search for poses also met a reacted state (MeSO₃H → CH₃SO₂* + HO*) at about -3.3 eV in r²SCAN+rVV10, below the bound molecule and every product on the surface that is given. No path to it is given, so the molecule may be held more firmly than these values and rates suggest."]}, "run_times": ["placing of the adsorbate's starts, by geometry alone: 3 s on 4 vCPUs (Intel Xeon).", "relaxations with a learned potential, and not DFT, 2 runs (73 atoms): 3 to 30 s each on one shared H100.", "anneals by molecular dynamics, and relaxations with a learned potential, and not DFT, 4 runs (73 atoms): 13 to 59 s each on one shared H100.", "search for poses with the learned potential PET-MAD-S 1.6.0 and D3 (73 atoms): 870 s on 16 vCPUs (AMD EPYC).", "r²SCAN+rVV10 relaxation, with the learned potential PET-MAD choosing the steps, 11 runs (64 to 73 atoms): 88 to 745 s each on 16 vCPUs (AMD EPYC).", "r²SCAN+rVV10 single point, with a search for lower electronic states, 16 runs (64 to 73 atoms): 563 to 1,444 s each on 16 vCPUs (AMD EPYC, Intel Xeon).", "r²SCAN+rVV10 relaxation of a molecule in the DFT code, with the learned potential PET-MAD choosing the steps (9 atoms): 20 s on 8 vCPUs (AMD EPYC).", "r²SCAN+rVV10 single point of a molecule in the DFT code, with a search for lower electronic states (9 atoms): 21 s on 8 vCPUs (AMD EPYC).", "search for the step's paths with the learned potential PET-MAD and D3(BJ), 3 runs (73 atoms): 717 to 3,124 s each on 16 vCPUs (AMD EPYC, Intel Xeon).", "r²SCAN+rVV10 search for saddles and their ends in the DFT code, with the learned potential PET-MAD choosing the steps, 3 runs (73 atoms): 3,475 to 3,805 s each on 16 vCPUs (AMD EPYC).", "rev-vdW-DF2 single point of a molecule in the DFT code, with a search for lower electronic states (9 atoms): 22 s on 8 vCPUs (AMD EPYC).", "optB88-vdW single point of a molecule in the DFT code, with a search for lower electronic states (9 atoms): 17 s on 8 vCPUs (AMD EPYC).", "RPBE single point of a molecule in the DFT code, with a search for lower electronic states (9 atoms): 16 s on 8 vCPUs (AMD EPYC).", "rev-vdW-DF2 single point, with a search for lower electronic states, 3 runs (64 to 73 atoms): 382 to 459 s each on 16 vCPUs (AMD EPYC, Intel Xeon).", "optB88-vdW single point, with a search for lower electronic states, 3 runs (64 to 73 atoms): 277 to 365 s each on 16 vCPUs (AMD EPYC).", "RPBE single point, with a search for lower electronic states, 3 runs (64 to 73 atoms): 207 to 421 s each on 16 vCPUs (AMD EPYC).", "rev-vdW-DF2 single points on 3 structures in the DFT code, with a search for lower electronic states, 3 runs (73 atoms): 744 to 1,070 s each on 16 vCPUs (AMD EPYC).", "optB88-vdW single points on 3 structures in the DFT code, with a search for lower electronic states, 3 runs (73 atoms): 914 to 1,164 s each on 16 vCPUs (AMD EPYC).", "RPBE single points on 3 structures in the DFT code, with a search for lower electronic states, 3 runs (73 atoms): 1,000 to 1,218 s each on 16 vCPUs (AMD EPYC).", "r²SCAN+rVV10 force constants by finite differences in the DFT code, 3 runs (73 atoms): 3,031 to 3,545 s each on 16 vCPUs (AMD EPYC, Intel Xeon).", "r²SCAN+rVV10 force constants by finite differences in the DFT code (9 atoms): 201 s on 8 vCPUs (AMD EPYC)."]}